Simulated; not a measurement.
{"formula": "Sr2La2Cr3MoO12", "space_group": "C2/m", "property": "relaxed structure and formation energy", "method": {"name": "r²SCAN+U (U = 1 eV on Cr and 2.7 eV on Mo)", "program": "dft", "known_error": "On oxides and halides with a U in our tests, it missed measured formation enthalpies by 0.03 eV per atom and volumes by 1% on average. Its competing phases and elements may have used any of our builds. Put on one zero, their energies agreed within 0.13 meV per atom in nine of ten, but about one magnetic run in fifty ended in another state."}, "notes": ["A learned potential took the relaxation's first steps, and DFT finished it. No distortion of lower symmetry was looked for, except any that an order of spins or orbitals brings, so the crystal may be unstable against one.", "The hull is built from a list of measured and predicted phases of these elements, in the same method. Most of those were relaxed by a learned potential and then loosely by DFT, which in a few left the potential's cell as it was.", "The energies of the metals with a U, and of O₂, F₂ and Cl₂, each have a shift that is fitted to measured formation enthalpies.", "A label such as Cr1 counts that element's sites, in the structure's order.", "The formation energy is relative to fcc Sr (ferromagnetic in r²SCAN, unlike the real metal; the moments lower that metal by about 8 meV per Sr atom), double hcp La, Cr's fitted energy, Mo's fitted energy and O₂'s fitted energy.", "Our list of phases has no other structure of this formula, so none was compared.", "The relaxed crystal is itself among the listed phases, one from the Materials Project.", "The gap in r²SCAN+U may be too narrow, but a U on Mo or W can also open a gap in a crystal that is really a metal.", "r²SCAN+U can choose the wrong magnetic order, or give one to a crystal that really has none."], "caution": "Some of these results are doubtful; see the notes after them.", "structure": {"cell": {"a": 9.51, "b": 5.531, "c": 9.539, "beta": 108.16}, "sites": [["Sr", "4i", 0.1213, 0, 0.3649], ["La", "4i", 0.3765, 0, 0.1199], ["Cr", "2a", 0, 0, 0], ["Cr", "4i", 0.2516, 0, 0.7529], ["Mo", "2d", 0, 0.5, 0.5], ["O", "4i", 0.1584, 0, 0.9074], ["O", "4i", 0.352, 0, 0.5952], ["O", "8j", 0.1059, 0.2566, 0.1371], ["O", "8j", 0.1128, 0.2545, 0.6454]], "relaxed_in": "r²SCAN+U (U = 1 eV on Cr and 2.7 eV on Mo)", "before_relaxation": {"source": "a calculated one from the Materials Project", "space_group": "C2/m", "cell": {"a": 9.654, "b": 5.612, "c": 9.68, "beta": 108.29}, "sites": [["Sr", "4i", 0.1206, 0, 0.3626], ["La", "4i", 0.3788, 0, 0.1202], ["Cr", "2a", 0, 0, 0], ["Cr", "4i", 0.2517, 0, 0.7533], ["Mo", "2d", 0, 0.5, 0.5], ["O", "4i", 0.1635, 0, 0.9127], ["O", "4i", 0.3471, 0, 0.5903], ["O", "8j", 0.1021, 0.2582, 0.139], ["O", "8j", 0.1101, 0.2556, 0.649]]}}, "values": {"formation_energy_eV_per_atom": -2.96, "energy_above_hull_meV_per_atom": 6, "band_gap_eV": 1.03, "gap_is_direct": false, "least_direct_gap_eV": 1.09, "density_g_per_cm3": 6.25, "volume_Å3_per_atom": 11.92, "magnetic_order": "ferrimagnetic", "kind_of_order_is_decided_in_this_method": true, "net_moment_μB_per_formula_unit": 2.0, "dimensions_of_bonding": 3, "is_polar": false, "nearest_neighbours_Å": {"Mo–O": 1.9, "Cr–O": 1.94, "La–O": 2.41, "Sr–O": 2.56}, "neighbours": {"Sr": "12 O at 2.56 to 3.08 Å [SrO₁₂ cuboctahedron]", "La": "11 O at 2.41 to 2.99 Å [1 more O at 3.11 Å]", "Cr1 and Cr2": "6 O at 1.94 to 2.02 Å [CrO₆ octahedron]", "Mo": "6 O (2 at 1.90 and 4 at 2.00 Å) [MoO₆ octahedron, angles 86 to 94°]", "O1": "2 Cr at 1.94 and 1.97 Å (159° apart), 3 La (1 at 2.41 and 2 at 2.79 Å) and 1 Sr at 3.08 Å", "O2": "1 Mo at 1.90 Å, 1 Cr at 2.02 Å (Mo–O–Cr 162°) and 3 Sr (1 at 2.58 and 2 at 2.79 Å)", "O3": "2 Cr at 1.97 and 1.98 Å (165° apart), 3 La (1 at 2.53, 1 at 2.85 and 1 at 2.99 Å) and 1 Sr at 2.56 Å", "O4": "1 Cr at 1.98 Å, 1 Mo at 2.00 Å (Cr–O–Mo 166°), 1 La at 2.59 Å and 3 Sr (1 at 2.61, 1 at 2.90 and 1 at 3.05 Å)"}, "shortest_distances_of_other_pairs_Å": {"Sr–Cr": 3.31, "La–Cr": 3.33, "Sr–Mo": 3.4, "La–Mo": 3.45, "La–La": 3.75, "Cr–Cr": 3.85, "Sr–La": 3.86, "Cr–Mo": 3.87, "Sr–Sr": 3.96}, "lowest_mixture_of_other_formulas": [{"formula": "LaCrO3", "space_group": "Pnma", "share_of_atoms": 0.5, "formation_energy_eV_per_atom": -3.199, "structure_is_from": "the Materials Project"}, {"formula": "Sr2CrMoO6", "space_group": "I4/mmm", "share_of_atoms": 0.5, "formation_energy_eV_per_atom": -2.732, "structure_is_from": "the Materials Project"}], "energy_above_that_mixture_meV_per_atom": 6}, "notes_on_the_results": {"notes": ["Through its 12 O, Sr shares faces with 3 Sr, 3 La, 5 Cr and 3 Mo, and corners with 6 Sr and 5 La. Through its 11 O, La shares faces with 3 Sr, 3 La and 6 Cr, edges with 1 Cr and 1 Mo, and corners with 5 Sr and 6 La. Through its 6 O, Cr1 shares faces with 2 Sr and 6 La, and corners with 6 Cr (Cr–O–Cr 159 to 165°). Through its 6 O, Cr2 shares faces with 4 Sr and 3 La, an edge with 1 La, and corners with 3 Cr (Cr–O–Cr 159 to 165°) and 3 Mo. Through its 6 O, Mo shares faces with 6 Sr, edges with 2 La, and corners with 6 Cr.", "Occupations of the d shells' natural orbitals, out of 1 for each spin, with U = 1 eV on Cr and 2.7 eV on Mo: Cr1, majority 0.98 × 3, 0.30 × 2 and minority 0.24 × 2, 0.12, 0.11 × 2; Cr2, majority 0.98 × 3, 0.30, 0.29 and minority 0.24 × 2, 0.12, 0.11 × 2; Mo, majority 0.97, 0.40, 0.37, 0.34 × 2 and minority 0.38, 0.36, 0.33, 0.32, 0.27.", "The electrons with a U may settle in several states, and this is the lowest that a search found in this cell.", "The band gap is indirect, from the zone-boundary point k = (0.5, 0.5, −0.5) to Γ. Both edges of the gap belong to the minority spin. The least direct gap within one spin lies at the zone-boundary point k = (0.5, 0.5, −0.5). Here k is in the reciprocal axes of the conventional cell."]}, "run_times": {"relaxation_and_ground_state": ["r²SCAN+U single point, 5 runs (20 atoms): from 16 s (81 k-points, light settings) to 27 s (32 k-points, spin-polarised) on 4 vCPUs (AMD EPYC), summing to 1.7 min.", "r²SCAN+U single point, 29 runs (spin-polarised): from 10 s (20 atoms, 81 k-points, light settings) to 46 s (40 atoms, 96 k-points) on 16 vCPUs (AMD EPYC), summing to 11 min.", "r²SCAN+U search for the lowest filling of the orbitals, 2 runs (20 atoms, 15 k-points, spin-polarised, light settings): 16 s to 3.5 min each on 4 vCPUs (AMD EPYC).", "r²SCAN+U relaxation, 4 runs (spin-polarised): from 16 s (20 atoms, 81 k-points, 2 steps) to 27 s (40 atoms, 16 k-points, 6 steps) on 16 vCPUs (AMD EPYC), summing to 85 s.", "r²SCAN+U single point with band energies, 2 runs (20 atoms, 192 k-points, spin-polarised): 23 s (bands at 12 k-points) and 33 s (bands at 80 k-points) on 16 vCPUs (AMD EPYC).", "Together these used 3.9 vCPU-hours."]}}